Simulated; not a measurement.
{"formula": "C13H21NO4S", "space_group": "C2", "property": "refractive index and optical absorption", "method": {"name": "r²SCAN+rVV10 by independent particles, moved to HSE06's gap, without excitons, local fields, phonons or spin–orbit coupling", "program": "dft", "known_error": "In our tests on three crystals of molecules or rare-gas atoms the refractive index was 6 to 9% too high, partly because their relaxed cells are denser than the measured ones."}, "notes": ["The onsets rest on HSE06's gap, which is too narrow in such crystals, and leave out excitons, which lower a real edge and so take back much of that error, or reverse it. In our two tests, that gap lay 0.3 and 0.4 eV above the measured edge of absorption.", "Coordinates of k are in the reciprocal axes of the conventional cell.", "The remaining notes are on the crystal's structure and ground state.", "In a crystal of molecules, the gap in r²SCAN+rVV10 was typically 35 to 45% narrower than by G₀W₀ in our tests."], "structure": {"cell": {"a": 16.325, "b": 7.455, "c": 11.299, "beta": 115.22}, "sites": [["C", "4c", 0.0005, 0.0035, 0.2823], ["C", "4c", 0.0089, 0.9789, 0.1543], ["C", "4c", 0.0727, 0.1337, 0.3684], ["C", "4c", 0.1074, 0.5, 0.7729], ["C", "4c", 0.1583, 0.7371, 0.6085], ["C", "4c", 0.1653, 0.5407, 0.5676], ["C", "4c", 0.1732, 0.0536, 0.2739], ["C", "4c", 0.1832, 0.2431, 0.2212], ["C", "4c", 0.205, 0.5447, 0.7986], ["C", "4c", 0.2171, 0.738, 0.7584], ["C", "4c", 0.2345, 0.4601, 0.6956], ["C", "4c", 0.2374, 0.9948, 0.0585], ["C", "4c", 0.2493, 0.2592, 0.6989], ["H", "4c", 0.0103, 0.1006, 0.905], ["H", "4c", 0.0091, 0.8748, 0.3324], ["H", "4c", 0.0333, 0.8693, 0.9042], ["H", "4c", 0.0668, 0.0556, 0.7375], ["H", "4c", 0.0618, 0.2677, 0.3238], ["H", "4c", 0.0567, 0.5328, 0.6753], ["H", "4c", 0.0734, 0.146, 0.4652], ["H", "4c", 0.0895, 0.5728, 0.8422], ["H", "4c", 0.0883, 0.7736, 0.5849], ["H", "4c", 0.1014, 0.3572, 0.7905], ["H", "4c", 0.1008, 0.4702, 0.5348], ["H", "4c", 0.1122, 0.3988, 0.0758], ["H", "4c", 0.1662, 0.0256, 0.0246], ["H", "4c", 0.1745, 0.3443, 0.2852], ["H", "4c", 0.1833, 0.8325, 0.5582], ["H", "4c", 0.1869, 0.5308, 0.4895], ["H", "4c", 0.2009, 0.845, 0.811], ["H", "4c", 0.2118, 0.1836, 0.7425], ["H", "4c", 0.2364, 0.2039, 0.603], ["H", "4c", 0.2364, 0.5663, 1.0024], ["H", "4c", 0.2449, 0.8518, 0.0443], ["O", "4c", 0.0895, 0.6297, 0.2704], ["O", "4c", 0.1188, 0.2702, 0.0912], ["O", "4c", 0.117, 0.6484, 0.0747], ["O", "4c", 0.1611, 0.0699, 0.3915], ["N", "4c", 0.1037, 0.94, 0.1803], ["S", "4c", 0.1322, 0.7252, 0.2005]], "relaxed_in": "r²SCAN+rVV10", "starting_structure": "a measured one from the Crystallography Open Database"}, "values": {"refractive_index_at_long_wavelengths": 1.64, "electronic_permittivity": 2.7, "refractive_index_at_589_nm": 1.66, "refractive_index_at_589_nm_by_polarisation": {"at 51° from c": 1.65, "at 25° from a": 1.65, "along b": 1.66}, "birefringence_at_long_wavelengths": 0.012, "birefringence_at_589_nm": 0.013, "abbe_number": 70, "onset_of_direct_absorption_at_1_per_μm_eV": 6.89, "onset_above_band_gap_eV": 0.35, "onset_of_direct_absorption_at_10_per_μm_eV": 8.31, "direct_absorption_at_589_nm_per_μm": 0, "efficiency_of_an_ideal_solar_cell_0.5_μm_thick_by_direct_absorption_percent": 0.0}, "ground_state": {"method": "r²SCAN+rVV10", "program": "dft", "energy_above_hull_meV_per_atom": 177, "magnetic_order": "none"}, "notes_on_the_results": {"notes": ["Every transition is moved up by 1.18 eV, which makes the least direct gap 6.59 eV, as in HSE06. The band gap in HSE06 is 6.54 eV, and without phonons nothing is absorbed between the two.", "The transition across r²SCAN+rVV10's least direct gap, at the zone-boundary point k = (1, 0, 0), is weak: its Kane energy 2|p|²/m is 0.02 eV, as a mean over polarisations. The first transition at that point whose mean Kane energy is 1 eV or more lies 2.51 eV higher.", "Direct absorption that is under 1 per μm, but can still matter in a thick piece, begins at the least direct gap of 6.59 eV.", "Some polarisation reaches 1 per μm at 6.73 eV, and at 7.37 eV all of them do, a spread of 0.64 eV. The first polarisation lies nearly perpendicular to the bc plane and the last at 13° from c, 71° apart. In between, the strongest absorption falls back to 0.49 per μm, at 7.03 eV.", "The remaining notes are on the crystal's structure and ground state.", "Its volume ends 5% smaller than in the measured structure from which it began. The calculation leaves out thermal and zero-point expansion."]}, "run_times": {"this_property": ["HSE06 single point with band energies (80 atoms, 12 k-points, bands at 4 k-points): 52 s on 16 vCPUs (Intel Xeon).", "r²SCAN+rVV10 single point with independent-particle optics (80 atoms, 30 k-points, 276 bands, k·p interpolation between the k-points): 2.5 min on 16 vCPUs (Intel Xeon).", "r²SCAN+rVV10 single point with independent-particle optics (80 atoms, 30 k-points, 1 k-point for the optics, 119 empty bands): 71 s on 16 vCPUs (Intel Xeon).", "Together these used 73 vCPU-minutes."]}}